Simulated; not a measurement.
{"formula": "ThCr2B6", "space_group": "Immm", "property": "optical response and colour of a metal", "method": {"name": "r²SCAN", "program": "dft", "known_error": "In our tests on 21 metals, its reflectance near 633 nm missed the measured one by 4 percentage points in the median, but by 19 to 28 in copper, TiN and AuAl₂, and in an earlier test by 38 in VN."}, "notes": ["The spectrum is that of independent particles, without local fields or spin–orbit coupling. The free electrons' damping isn't calculated, but taken as 0.1 eV. The transitions between bands are smeared by 0.1 eV, and their lifetimes, which would smooth peaks and dips, are left out.", "A reflectance is a flat surface's at normal incidence, and the colour is that of its mirror reflection in daylight. They and ε are means over polarisations. The film is free-standing and has that mean ε, and the sunlight is AM1.5G. The sphere is far smaller than the wavelength, and a value for a range is a mean over photon energy.", "The lowest plasmon is taken as the first energy at which ε₁ rises through zero with an ε₂ under 2, or under 5 if that zero is sharp. The strongest peak of energy loss can lie far higher. Over 8 eV ε₁ often grazes zero, so the plasmon can be many eV wide, and another zero could have counted. Its energy hasn't been tested against measurement."], "structure": {"cell": {"a": 3.107, "b": 6.553, "c": 8.341}, "sites": [["Th", "2a", 0, 0, 0], ["Cr", "4j", 0.5, 0, 0.3453], ["B", "4h", 0, 0.1404, 0.5], ["B", "8l", 0, 0.2361, 0.3035]], "relaxed_in": "r²SCAN", "starting_structure": "a measured one from the Crystallography Open Database"}, "values": {"unscreened_plasma_energy_of_free_electrons_eV": 3.45, "least_unscreened_plasma_energy_over_polarisations_eV": 3.04, "polarisation_of_plasmon_and_onset": "along a", "lowest_plasmon_eV": 10.47, "interband_onset_eV": null, "reflectance_percent": {"450 nm": 48, "550 nm": 52, "633 nm": 56, "650 nm": 57}, "permittivity_at_633_nm": {"ε1": -2.4, "ε2": 19}, "interband_ε2": {"0.5 eV": 71, "0.75 eV": 66, "1 eV": 49, "1.25 eV": 33, "1.5 eV": 27, "2 eV": 18, "3 eV": 11, "5 eV": 11}, "plasmonic_quality_−ε1/ε2_at_633_nm": 0.13, "colour_CIELAB": {"L*": 78, "a*": 0, "b*": 5, "C*": 5}, "sunlight_absorbed_by_an_opaque_piece_percent": 41, "daylight_through_a_10_nm_film_percent": 26, "width_of_hyperbolic_range_eV": 0.0, "absorption_of_a_small_sphere_in_water_um2_per_um3": {"400 to 700 nm": 17, "700 to 1350 nm": 4.8}, "mean_interband_ε2_from_800_to_2500_nm": 48}, "ground_state": {"method": "r²SCAN", "program": "dft", "energy_above_hull_meV_per_atom": 0, "magnetic_order": "none"}, "notes_on_the_results": {"notes": ["The free electrons' plasma energy is 3.45 eV (4.0 along a, 3.2 along b and 3.0 along c). The plasmon is given for light polarised along a, where the crystal conducts best. That polarisation's ε₁ first rises through zero at 1.53 eV, but with an ε₂ of 17 that is too damped to count as a plasmon. The lowest zero that is sharp, or has little loss, is the plasmon at 10.47 eV.", "For light polarised along a, the ε₂ of the transitions between bands is already over 1 at 0.3 eV, the lowest energy that is looked at, so no onset is given. A clear window, in which it stays under 1 just above the plasmon, is looked for only where the plasmon lies under 5 eV.", "At 633 nm, by axis, ε is 5.0 + 17i along a, −9.9 + 17i along b and −2.4 + 23i along c. Depending on the polarisation, it reflects 47% along a, 65% along b and 58% along c, a contrast of 18 points.", "The absorption of a small sphere of it in water has no strong, clear peak between 0.5 and 5 eV, but rises to 35 μm² per μm³ by 5 eV. The sphere's plasmon needs ε₁ near −3.5 and a small ε₂.", "From 5.24 eV to 8 eV, the highest that is looked at, ε₁ is negative for one polarisation and positive for another, and that is the widest of several such stretches. But to count as hyperbolic it has to be larger in size than ε₂ in both, and no such range is 0.05 eV wide. Within that stretch it comes nearest at 6.36 eV, where ε is −2.8 + 9.2i along a, 2.9 + 9.1i along b and −1.6 + 9.8i along c."]}, "run_times": {"this_property": ["r²SCAN single point with independent-particle optics (9 atoms, 768 k-points, 52 empty bands): 14 min on 4 vCPUs (AMD EPYC)."]}}